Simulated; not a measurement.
{"material": "amorphous Ta₈₁Hf₁₁Ga₈ oxide", "family": "optical oxide films and glasses", "design": {"base": "Ta", "second": "Ga", "second_percent": 8, "third": "Hf", "third_percent": 11, "fourth": null, "fourth_percent": 0}, "nominal_atomic_percent": {"Ga": 2.38, "Hf": 3.27, "O": 70.28, "Ta": 24.07}, "method": "The learned potential PET-MAD-S 1.6 cooled 6 melts of about 98 atoms (starting temperature 4100 to 4500 K) at 90 to 98 K/ps, with its pressure corrected to DFT's, to 45% of their starting temperature, and then to 300 K in a few ps. r²SCAN+rVV10 then relaxed each glass's atoms and volume at 0 K. Springs kept the hot anions from pairing. So fast a quench leaves more disorder than a real glass has, and the composition may really crystallise or unmix. VASP then calculated the cells in r²SCAN+rVV10 at one k-point, without spin. A cell counts as relaxed if no force is over 0.15 eV/Å. A learned potential proposes how the ions follow a strain or a field, and directions in which it slides are pinned. That can leave one cell's modulus a fifth too high. The moduli are Voigt's averages, an upper bound. Neighbours are counted within 1.32 times the cation's usual distance to its three nearest anions, and their means are over the cations. The mean bond length averages each kind of bond's median. The formation energy is from the elements' crystals and molecules, whose runs had their own cutoff and k-meshes, with no correction. The electrons' responses are plain r²SCAN's. The spectrum is of independent electrons on a finer mesh, with the empty bands raised by HSE06's shift. Tauc's line is fitted where α is 30,000 to 200,000 per cm, and no gap is given where it ends well below the cells' lowest transitions. The index is at 633 nm, from ε∞ in a finite field, with that spectrum's dispersion.", "check_against_measurements": {"summary": "Against measurements on dense films and bulk glasses of oxides and oxynitrides, this method's mean error, and its root-mean-square error in a change, were: density 1% low and 5% (45 cases); Young's modulus 18% low and 21% (29 cases); index 1% high and 3% (34 cases); dielectric constant κ 3% low and 37% (76 cases); Tauc gap 13% low and 23% (31 cases, and 1 with no value). Over amorphous materials of all sorts, they were 1% high and 2% for 50 bond lengths, and 1% high and 13% for 53 coordination numbers. No formation energy or thermal conductivity was compared.", "properties": {"density": {"bar": "met", "least_change_taken_as_resolved": "12%"}, "Young's modulus": {"bar": "missed, with an error in a change of 21% (23% among films), against a bar of 11% and 64% for predicting no change", "least_change_taken_as_resolved": "26%"}, "refractive index": {"bar": "missed, with an error in a change of 4.1% among films, against a bar of 3.5% and 19% for predicting no change", "least_change_taken_as_resolved": "7%"}, "dielectric constant κ": {"bar": "missed, with an error in a change of 37% (45% among films), against a bar of 15% and 90% for predicting no change", "least_change_taken_as_resolved": "57%"}, "Tauc gap": {"bar": "missed, with an error in a change of 23%, against a bar of 9% and 39% for predicting no change", "least_change_taken_as_resolved": "26%"}, "mean bond length": {"bar": "missed, with an error in a change of 2.7% among films, against a bar of 2% and 22% for predicting no change", "least_change_taken_as_resolved": "4%"}, "mean coordination number": {"bar": "missed, with an error in a change of 13% (15% among films), against a bar of 10% and 69% for predicting no change", "least_change_taken_as_resolved": "17%"}}}, "density_g_per_cm3": {"mean": 7.568, "standard_error": 0.112, "cells": 6}, "youngs_modulus_gpa": {"mean": 102.64, "standard_error": 6.245, "cells": 6}, "refractive_index": {"mean": 2.099, "standard_error": 0.021, "cells": 4}, "static_dielectric_constant": {"mean": 18.412, "standard_error": 1.272, "cells": 4}, "tauc_gap_ev": {"mean": 4.691, "standard_error": 0.086, "cells": 4}, "mean_coordination": {"mean": 5.663, "standard_error": 0.039, "cells": 6}, "mean_bond_length_angstrom": {"mean": 1.97, "standard_error": 0.003, "cells": 6}, "formation_energy_ev_per_atom": {"mean": -3.03, "standard_error": 0.01, "cells": 6}, "reuss_lower_bound_on_youngs_modulus_gpa": 90.14, "neighbours": {"Ga": {"O": {"number": 4.357, "median_distance_angstrom": 1.862}}, "Hf": {"O": {"number": 6.526, "median_distance_angstrom": 2.109}}, "O": {"Ga": {"number": 0.147, "median_distance_angstrom": 1.862}, "Hf": {"number": 0.3, "median_distance_angstrom": 2.109}, "Ta": {"number": 1.947, "median_distance_angstrom": 1.957}}, "Ta": {"O": {"number": 5.676, "median_distance_angstrom": 1.957}}}, "spectrum": {"note": "Near and below the gap it includes the defect states that so fast a quench leaves.", "photon_energy_ev": [3.7, 4.2, 4.7, 5.2, 5.7, 6.2, 6.7, 7.2, 7.7], "epsilon_2": [0.0, 0.0, 0.054, 0.692, 2.537, 4.38, 5.327, 5.427, 5.135]}, "notes_on_the_results": {"remarks": ["HSE06's highest filled and lowest empty levels at Γ, which may be a defect's, lie 4.52, 5.05, 4.45, 4.65 eV apart in the cells. It puts the six levels on each side of the gap 1.06 eV further apart, on average, than r²SCAN does.", "Tauc's line is fitted to the cells' mean r²SCAN spectrum of independent electrons, raised by that much, where α is 30,000 to 200,000 cm⁻¹. α first reaches 10,000 cm⁻¹ at 4.85 eV and 100,000 cm⁻¹ at 5.35 eV.", "The cells' own indices are 2.080, 2.060, 2.098, 2.156, and those cells' mean density is 7.671 g/cm³."]}, "run_times": ["melt and quench on the learned potential PET-MAD-S 1.6 (with VASP's single points, to correct its pressure), 6 runs (97 to 101 atoms): 8,850 to 13,060 s each on 4 vCPUs (AMD EPYC).", "r²SCAN+rVV10 relaxation in VASP, 6 runs (97 to 101 atoms): 904 to 2,424 s each on 16 vCPUs (AMD EPYC, Intel Xeon).", "r²SCAN response to a field in VASP, 4 runs (97 to 101 atoms): 1,133 to 2,930 s each on 16 vCPUs (AMD EPYC, Intel Xeon).", "r²SCAN+rVV10 force constants in VASP, 4 runs (97 to 101 atoms): 835 to 2,163 s each on 16 vCPUs (AMD EPYC, Intel Xeon).", "r²SCAN+rVV10 elastic constants in VASP, 6 runs (97 to 101 atoms): 1,617 to 3,131 s each on 16 vCPUs (AMD EPYC, Intel Xeon).", "HSE06 levels in VASP, 4 runs (97 to 101 atoms): 256 to 445 s each on 16 vCPUs (AMD EPYC, Intel Xeon).", "r²SCAN optical spectrum in VASP, 4 runs (97 to 101 atoms): 502 to 1,113 s each on 16 vCPUs (AMD EPYC, Intel Xeon).", "r²SCAN response to a field in VASP (again, by damped steps, as the Born charges had missed their sum rule) (101 atoms): 4,214 s on 16 vCPUs (AMD EPYC)."]}